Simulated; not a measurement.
{"step": "CH2C* → CHC* + H*", "face": "θ-CuAl₂(101)", "about": "Part of a network of reactions for the thermal atomic layer deposition of CuAl2 on itself. The slab was cut from the crystal at rev-vdW-DF2's lattice (a = 6.044, c = 4.870 Å), and is 6.3 Å thick, with its lowest 42% of atoms held and Al and Cu outermost. In rev-vdW-DF2 its surface energy is 20% above that of the lowest face that was tried, (001), at chemical potentials midway between those of the film's equilibria with its two neighbouring solids. In rev-vdW-DF2's tests of this slab with Cl, CO and an adatom, a finer k-mesh than the energies' moved an energy of adsorption by up to 0.03 eV (2.5%), a wider cell (where the site was the same) by 0.01 eV (1.1%), and more held layers by 0.11 eV (10.4%), where the percentages are of those energies' mean size. By rev-vdW-DF2's static energies this ending would take up more Al even at the film's Al-poor limit, so a lone fragment here binds to a face that would probably be partly covered. The film is taken to be this form of the crystal, though it may grow in another, or be amorphous.", "method": "Plane-wave PAW DFT in our DFT code. rev-vdW-DF2 made the structures and vibrations, from starts that learned potentials proposed, and r²SCAN+rVV10, optB88-vdW and RPBE are single points on those structures. optB88-vdW is close kin to rev-vdW-DF2, so their agreement shows little, and RPBE has no dispersion, so it binds large fragments too weakly. A star marks what is adsorbed. Each fragment is alone in its cell on a clean face, where a film that grows is crowded and rough. Energies are electronic, with no zero-point energy unless they say so. The slab is Al48Cu24, with its lowest 30 atoms held, in a cell of 1.41 nm² by 22.5 Å, with a dipole correction. Its k-mesh is 2×2 shifted for structures and 3×3 shifted for energies, which are extrapolated from a Gaussian smearing of 0.2 eV. Each energy had a search for lower electronic states. rev-vdW-DF2's also tested for a magnet, and the other methods have spin only where it found one. Wavenumbers are with the slab held still, so by the reduced mass the stretch of a bond to one of its atoms is too low, by up to about half where that atom is much the lighter. Reactants and products are each at their lowest found, and apart, from runs that aren't among those timed here. Atoms count as bonded within 1.22 times the sum of their covalent radii plus 0.1 Å, and hollows of different stacking aren't told apart.", "search": "The learned potential PET-MAD began 18 scans and 40 guesses with the bonds half made, and refined the lowest, which it also tried at 24 other places. Another learned potential climbed from 32 copies of the lowest tops. DFT tried 2 of the lowest paths, and a lower one may exist. Moves between sites and conformers are taken to be faster than the step. One calculator jumped between all these structures, which is the likely cause of any warning on its trajectory's energy.", "known_errors": ["Against 15 barriers of small molecules on Ru, Rh, Ir and NiAl, derived from measurements (three are those of functionals that match molecular beams, one of them RPBE), the mean absolute error was 0.41 eV (46% of the mean size) in rev-vdW-DF2, 0.50 (55%) in r²SCAN+rVV10, 0.35 (39%) in optB88-vdW and 0.16 (18%) in RPBE. On average rev-vdW-DF2 put the 7 from the gas 0.56 eV (77%) too low, the 5 splittings on the surface 0.29 eV (31%) too low and the 3 recombinations 0.28 eV (22%) too high. In rev-vdW-DF2, 29 differences between them of over 0.2 eV (0.87 on average) were 58% off, and 86% had the right sign. So rev-vdW-DF2 missed our pass mark (0.2 eV and 25%, with differences under 50% off and 85% right in sign). RPBE met it. Trends between faces are barely tested. No measured case had a halogen, a precursor or a large ligand, or was on Mo or a silicide.", "A random 162 steps were searched again on PET-MAD alone, about three times as hard and from another seed. In rev-vdW-DF2 its top was over 0.1 eV lower (about 14% of a typical barrier) in 24, and that much higher in 11. Only 10 of the lower ones were converged saddles that lead to the products, and those were at most 0.5 eV lower.", "As a test of the program alone, VASP made r²SCAN+rVV10 single points on the same structures for 1099 steps of smaller fragments without spin. Its barriers differed from our DFT code's by a mean 0.004 eV (0.6% of their mean size), and by at most 0.03."], "outcome": "The top is a saddle that was converged on DFT's forces, with a negative curvature along its mode. DFT relaxations from its two sides gave the structures before and after it. Those could stop at 0.05 eV/Å, so either may be a shelf and no true minimum.", "top_above_the_reactants_eV": {"rev-vdW-DF2": 1.12, "r²SCAN+rVV10": 1.19, "optB88-vdW": 1.19, "RPBE": 1.35, "range": "0.23 eV, 19% of their mean size (0.07 eV without RPBE)"}, "reaction_energy_eV": {"rev-vdW-DF2": 0.36, "r²SCAN+rVV10": 0.12, "optB88-vdW": 0.4, "RPBE": 0.59, "range": "0.47 eV, 128% of their mean size (0.28 eV without RPBE)", "signs": "agree"}, "rates": {"about": "By transition-state theory, at kT/h over the highest in free energy of the top and the two sides, with no tunnelling, diffusion or count of equivalent paths. Where two fragments meet, a constant is per site, and is to be multiplied by both coverages. The adsorbate's atoms vibrate harmonically on a rigid slab, with imaginary modes and those under 50 cm⁻¹ raised to that, which understates the entropy of what is loosely bound.", "°C": [200, 300, 400], "forward": {"rev-vdW-DF2_zero_point_change_to_the_top_eV": -0.19, "rev-vdW-DF2_prefactor_over_the_top_at_300_°C_per_s": "5.1e+12", "log10_rate_constant_per_s": {"rev-vdW-DF2": [2.7, 4.5, 5.8], "r²SCAN+rVV10": [1.9, 3.9, 5.2], "optB88-vdW": [2.0, 3.9, 5.3], "RPBE": [0.3, 2.5, 4.1], "range": [2.4, 2.0, 1.7], "range_without_RPBE": [0.8, 0.6, 0.6]}}, "backward": {"rev-vdW-DF2_zero_point_change_to_the_top_eV": -0.04, "rev-vdW-DF2_prefactor_over_the_top_at_300_°C_per_s": "8.5e+12", "log10_rate_constant_per_s": {"rev-vdW-DF2": [5.2, 6.6, 7.6], "r²SCAN+rVV10": [1.8, 3.8, 5.2], "optB88-vdW": [4.9, 6.3, 7.4], "RPBE": [5.2, 6.6, 7.6], "range": [3.4, 2.8, 2.4], "range_without_RPBE": [3.4, 2.8, 2.4]}}}, "in_rev-vdW-DF2": {"apart": {"CH2C*": "C to 2 Al and 1 Cu; C to 1 Cu", "CHC*": "C to 3 Al; C to 2 Al and 1 Cu", "H*": "H to 1 Al and 1 Cu"}, "along_the_path": {"before": {"eV_against_the_top_on_the_structures_mesh": -1.1, "parting_C2–H3_Å": 1.1, "bonded": "C to 4 Al; C to 1 Al"}, "top": {"eV_against_the_top_on_the_structures_mesh": 0.0, "parting_C2–H3_Å": 1.78, "bonded": "C to 3 Al; C to 1 Al and 1 Cu; H to 1 Al and 1 Cu"}, "after": {"eV_against_the_top_on_the_structures_mesh": -0.26, "parting_C2–H3_Å": 2.66, "bonded": "C to 3 Al; C to 1 Al and 1 Cu; H to 1 Al and 1 Cu"}}, "at_the_top": {"bonds_to_the_slab_Å": {"C1–Al(s)": [2.01, 2.04, 2.09], "C2–Al(s)": [2.04], "C2–Cu(s)": [2.28], "H3–Cu(s)": [1.62], "H3–Al(s)": [1.97]}, "own_bonds_Å": {"C1–C2": 1.43, "C2–H4": 1.1}, "bader_charge_e": -2.77, "bader_charges_e": {"C1": -1.77, "C2": -0.7, "H3": -0.36, "H4": 0.06}, "work_function_eV": {"clean": 4.6, "with_it": 4.46}, "d_band_centre_of_the_bonded_atoms_when_clean_eV": -3.3, "largest_move_of_a_slab_atom_Å": 0.53, "wavenumbers_cm-1": "818i 264 307 395 465 491 689 804 1012 1093 1380 3016", "structure_Å": "C1 0.00 0.00 0.04; C2 1.13 0.26 0.89; H3 2.00 -1.28 0.64; H4 1.11 0.05 1.96; Al(s) 0.78 -0.19 -1.89; Al(s) -1.30 1.47 -0.40; Al(s) -1.12 -1.71 -0.06; Cu(s) 3.00 -0.37 -0.24; Al(s) 1.70 2.02 0.02; Al(s) 1.97 -2.74 -0.68"}}, "doubts": ["Some of these results are doubtful; see the notes after them."], "notes_on_the_results": {"doubts": ["CH2C* moves an atom of the slab by 0.76 Å, so it doesn't simply lie on the face as that was cut."]}, "run_times": ["a search for a fragment's poses with the learned potential PET-MAD (76 atoms): 174 s on 16 vCPUs (Intel Xeon).", "a search for a step's saddles with the learned potential PET-MAD (76 atoms): 893 s on 16 vCPUs (Intel Xeon).", "rev-vdW-DF2 search for a saddle and its ends in our DFT code, with the learned potential PET-MAD choosing the steps (76 atoms): 1,347 s on 16 vCPUs (Intel Xeon).", "rev-vdW-DF2 relaxation of a slab in our DFT code (72 atoms): 53 s on 16 vCPUs (Intel Xeon).", "rev-vdW-DF2 single point on a slab in our DFT code, with a search for lower electronic states, 3 runs (72 to 76 atoms): 18 to 276 s each on 16 vCPUs (AMD EPYC, Intel Xeon).", "r²SCAN+rVV10 single point on a slab in our DFT code, with a search for lower electronic states, 2 runs (72 to 76 atoms): 152 to 275 s each on 16 vCPUs (Intel Xeon).", "optB88-vdW single point on a slab in our DFT code, with a search for lower electronic states, 2 runs (72 to 76 atoms): 28 to 48 s each on 16 vCPUs (AMD EPYC).", "RPBE single point on a slab in our DFT code, with a search for lower electronic states, 2 runs (72 to 76 atoms): 21 to 26 s each on 16 vCPUs (AMD EPYC).", "searches for saddles and their ends with a learned potential, and not DFT (76 atoms): 9 s on one shared H100.", "rev-vdW-DF2 force constants of an adsorbate by finite differences in our DFT code (76 atoms): 316 s on 16 vCPUs (AMD EPYC)."]}